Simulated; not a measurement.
{"formula": "C6H4Cl2N2Ni", "space_group": "Pnma", "property": "band gap", "method": {"name": "HSE06, without phonons or spin–orbit coupling", "program": "dft", "known_error": "In our tests on 44 magnetic insulators of 3d metals, HSE06 missed the measured gap, mostly an edge of absorption, by 0.7 eV on average, and was usually too wide."}, "notes": ["Excitations within a partly filled d shell can absorb light far below this gap.", "Coordinates of k are in the reciprocal axes of the conventional cell.", "The remaining notes are on the crystal's structure and ground state.", "Another structure of this formula may hold other molecules, as an isomer does, and then isn't a form of the same compound.", "r²SCAN+rVV10 can choose the wrong magnetic order, or give one to a crystal that really has none."], "caution": "The crystal's structure or ground state is in some doubt; see the notes after the results.", "structure": {"cell": {"a": 15.461, "b": 3.511, "c": 14.072}, "sites": [["Ni", "4c", 0.0092, 0.25, 0.1108], ["C", "4c", 0.0753, 0.25, 0.3078], ["C", "4c", 0.1103, 0.25, 0.4772], ["C", "4c", 0.1371, 0.25, 0.3804], ["C", "4c", 0.183, 0.25, 0.1941], ["C", "4c", 0.225, 0.25, 0.3569], ["C", "4c", 0.2477, 0.25, 0.2618], ["N", "4c", 0.0899, 0.25, 0.5563], ["N", "4c", 0.0986, 0.25, 0.2165], ["H", "4c", 0.0067, 0.25, 0.3237], ["H", "4c", 0.1982, 0.25, 0.119], ["H", "4c", 0.2743, 0.25, 0.4117], ["H", "4c", 0.3147, 0.25, 0.24], ["Cl", "4c", 0.07, 0.25, 0.8188], ["Cl", "4c", 0.4127, 0.25, 0.5261]], "relaxed_in": "r²SCAN+rVV10", "starting_structure": "a measured one from the Crystallography Open Database"}, "values": {"band_gap_eV": 3.57, "gap_type": "indirect", "valence_top_at": "zone-boundary point k = (0, 0, 0.5)", "conduction_bottom_at": "zone-boundary point k = (0, 0.5, 0)", "least_direct_gap_eV": 3.92, "least_direct_gap_at": "zone-boundary point k = (0, 0.5, 0)"}, "ground_state": {"method": "r²SCAN+rVV10", "program": "dft", "energy_above_hull_meV_per_atom": 256, "band_gap_eV": 2.4, "magnetic_order": "antiferromagnetic", "kind_of_order_is_decided_in_this_method": false}, "notes_on_the_results": {"notes": ["The remaining notes are on the crystal's structure and ground state.", "Another structure of this formula, in space group Amm2, lies 7 meV per atom below the crystal.", "The magnetic order is undecided, since the lowest states are too close to rank with confidence."]}, "run_times": {"this_property": ["HSE06 single point with band energies (60 atoms, 10 k-points, bands at 10 k-points, spin-polarised): 1.7 min on 32 vCPUs (AMD EPYC)."]}}